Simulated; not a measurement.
{"formula": "LaYNi3", "space_group": "Cmcm", "property": "relaxed structure and formation energy", "method": {"name": "r²SCAN", "program": "dft", "known_error": "On magnetic metals in our tests, it missed measured formation enthalpies by 0.08 eV per atom and volumes by 2% on average. Its competing phases and elements may have used any of our builds. Put on one zero, their energies agreed within 0.13 meV per atom in nine of ten, but about one magnetic run in fifty ended in another state."}, "notes": ["A learned potential took the relaxation's first steps, and DFT finished it. No distortion of lower symmetry was looked for, except any that an order of spins or orbitals brings, so the crystal may be unstable against one.", "The hull is built from a list of measured and predicted phases of these elements, in the same method. Most of those were relaxed by a learned potential and then loosely by DFT, which in a few left the potential's cell as it was.", "In our tests the cohesive energies of 22 transition metals missed by 0.4 eV per atom on average, and a compound carries its elements' errors in proportion.", "The states at the Fermi level are averaged over about 0.1 eV.", "A label such as Ni1 counts that element's sites, in the structure's order.", "The formation energy is relative to double hcp La, hcp Y (ferromagnetic in r²SCAN, unlike the real metal; the moments lower that metal by about 40 meV per Y atom) and ferromagnetic fcc Ni.", "Our list of phases has no other structure of this formula, so none was compared."], "caution": "Some of these results are doubtful; see the notes after them.", "values": {"formation_energy_eV_per_atom": -0.305, "energy_above_hull_meV_per_atom": 23, "cohesive_energy_eV_per_atom": 4.71, "band_gap_eV": 0.0, "states_at_fermi_level_per_eV_per_atom": 0.83, "unenhanced_sommerfeld_coefficient_mJ_per_K2_per_mol_of_atoms": 1.96, "density_g_per_cm3": 6.9, "volume_Å3_per_atom": 19.44, "magnetic_order": "antiferromagnetic", "kind_of_order_is_decided_in_this_method": false, "net_moment_μB_per_formula_unit": 0.0, "dimensions_of_bonding": 3, "is_polar": false, "nearest_neighbours_Å": {"Ni–Ni": 2.36, "Y–Ni": 2.82, "La–Ni": 3.05}, "neighbours": {"La": "12 Ni at 3.05 to 3.20 Å and 2 Y at 3.79 Å", "Y": "7 Ni (2 at 2.82, 1 at 2.91 and 4 at 2.92 Å), 4 Y at 3.59 Å and 2 La at 3.79 Å", "Ni1": "3 Ni (1 at 2.36 and 2 at 2.38 Å), 2 Y at 2.82 Å and 4 La at 3.09 Å", "Ni2": "3 Ni at 2.36 Å and 6 La (4 at 3.05 and 2 at 3.10 Å)", "Ni3": "2 Ni at 2.38 Å (115° apart), 5 Y (1 at 2.91 and 4 at 2.92 Å) and 2 La at 3.20 Å"}, "shortest_distances_of_other_pairs_Å": {"La–La": 4.0}, "lowest_mixture_of_other_formulas": [{"formula": "Y15Ni32", "space_group": "F-43m", "share_of_atoms": 0.553, "formation_energy_eV_per_atom": -0.371, "structure_is_from": "the Materials Project"}, {"formula": "LaNi", "space_group": "Cmcm", "share_of_atoms": 0.4, "formation_energy_eV_per_atom": -0.264, "structure_is_from": "the Materials Project"}, {"formula": "YNi", "space_group": "Pnma", "share_of_atoms": 0.047, "formation_energy_eV_per_atom": -0.374, "structure_is_from": "the Materials Project"}], "energy_above_that_mixture_meV_per_atom": 23}, "structure": {"cell": {"a": 3.997, "b": 24.258, "c": 4.01}, "sites": [["La", "4c", 0, 0.0721, 0.25], ["Y", "4c", 0, 0.7954, 0.25], ["Ni", "4c", 0, 0.3773, 0.25], ["Ni", "4c", 0, 0.4744, 0.25], ["Ni", "4c", 0, 0.6753, 0.25]], "relaxed_in": "r²SCAN", "before_relaxation": {"source": "a calculated one from the Alexandria database", "space_group": "Cmcm", "cell": {"a": 3.973, "b": 24.541, "c": 4.042}, "sites": [["La", "4c", 0, 0.0726, 0.25], ["Y", "4c", 0, 0.795, 0.25], ["Ni", "4c", 0, 0.3774, 0.25], ["Ni", "4c", 0, 0.4743, 0.25], ["Ni", "4c", 0, 0.6765, 0.25]]}}, "notes_on_the_results": {"notes": ["The relaxed crystal is itself among the listed phases, one from Alexandria.", "The magnetic order is undecided, since the lowest states are too close to rank with confidence. Only some starts reach its moments, and DFT often gives such a metal moments that the real one lacks, so this one's may not be real."]}, "run_times": {"relaxation_and_ground_state": ["The learned potential PET-OMat, first guess at the structure, which DFT may not use (10 atoms): 11 s on 4 vCPUs (AMD EPYC).", "r²SCAN single point, 14 runs (10 atoms): from 11 s (168 k-points, light settings) to 62 s (168 k-points, spin-polarised, light settings) on 4 vCPUs (AMD EPYC), summing to 7.2 min.", "r²SCAN single point, 12 runs (20 atoms, spin-polarised): from 22 s (84 k-points, light settings) to 50 s (98 k-points, light settings) on 16 vCPUs (AMD EPYC), summing to 7.0 min.", "r²SCAN relaxation, 4 runs: from 21 s (10 atoms, 528 k-points, 6 steps) to 1.9 min (20 atoms, 264 k-points, spin-polarised, 5 steps) on 16 vCPUs (AMD EPYC), summing to 3.2 min.", "r²SCAN single point with band energies (20 atoms, 264 k-points, bands at 198 k-points, spin-polarised): 1.9 min on 16 vCPUs (AMD EPYC).", "Together these used 3.7 vCPU-hours."]}}